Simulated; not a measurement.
{"formula": "MgRhIrZn", "space_group": "F-43m", "property": "orbital make-up of the electronic states", "method": {"name": "r²SCAN, with Löwdin's projections of the states", "program": "our DFT code", "known_error": "In our tests on 61 crystals, our DFT code and VASP agreed within 0.05 eV on a centre and 1 point on a share nine times in ten, but another choice of orbitals often changes a share by 10 to 60% of itself, and typically moves a centre by 0.1 eV, or by 0.3 for an early metal's d and 0.7 for a metal's p."}, "notes": ["Our DFT code projects the states on free atoms' orbitals, made orthogonal by Löwdin's method, and our own script averages over energy, so counts and shares are approximate.", "A shell's centre is the mean energy of the middle 80% of its filled states, over all its element's atoms, and its marks are the means around their 10% and 90% points. Its count includes its share of the bonds, so a formally empty shell has one too.", "In our tests against measurement (in arXiv:1505.05245 and arXiv:2007.11150), r²SCAN put the d states of Zn and Cd 1.6 to 3.2 eV too high.", "Energies are from the Fermi level, and states are counted down to −12 eV, or −17 for Zn 3d. A shell may have gaps between its marks, so its centre is a mean and needn't be a level. Weight in a distant band can pull a mark far out, and the centre too.", "Densities of states are of both spins, and are converged to about 5%, except beside narrow peaks and in dips. Those at the Fermi level are averaged over about 0.1 eV, so beside a steep edge they take in its tail.", "The rest of the states lies in shells that aren't named, such as most elements' outer s, or in no orbital, as between the atoms. Most metals' empty p shells aren't projected on, so their neighbours' counts and shares take in part of that weight.", "These states are calculated without spin–orbit coupling, which would split Ir 5d."], "values": {"filled_shells": {"Rh 4d": {"electrons_per_atom": 8.7, "centre_eV": -1.86, "lower_mark_eV": -4.0, "upper_mark_eV": -0.4}, "Ir 5d": {"electrons_per_atom": 8.5, "centre_eV": -1.96, "lower_mark_eV": -4.2, "upper_mark_eV": -0.4}, "Zn 3d": {"electrons_per_atom": 10.0, "centre_eV": -6.57, "lower_mark_eV": -6.7, "upper_mark_eV": -5.8}}, "states_at_the_fermi_level_per_eV_per_atom": 0.58, "mean_states_per_eV_per_atom_in_ranges_from_the_fermi_level": {"−1.5 to 0 eV": 1.37, "−0.3 to 0 eV": 1.06, "0 to 0.3 eV": 0.43, "0 to 1.5 eV": 0.26}, "shares_at_the_fermi_level_percent": {"Ir 5d": 38, "Rh 4d": 37, "Zn 3d": 1, "the rest": 24}, "states_at_the_fermi_level_per_eV_per_atom_of_its_element": {"Rh 4d": 0.84, "Ir 5d": 0.87, "Zn 3d": 0.032}}, "structure": {"cell": {"a": 6.075}, "sites": [["Mg", "4a", 0, 0, 0], ["Rh", "4c", 0.25, 0.25, 0.25], ["Ir", "4d", 0.75, 0.75, 0.75], ["Zn", "4b", 0.5, 0.5, 0.5]], "relaxed_in": "r²SCAN", "starting_structure": "a calculated one from the Alexandria database"}, "ground_state": {"method": "r²SCAN", "program": "our DFT code", "energy_above_hull_meV_per_atom": 93, "magnetic_order": "none"}, "notes_on_the_results": {"notes": ["Within 1.5 eV of the Fermi level the density of states, per eV and atom and averaged over about 0.1 eV, is highest (1.71) at −0.80 eV. It stays above half of that from −1.83 to −0.08 eV, which reaches beyond those 1.5 eV. Within 1.5 eV of the Fermi level it is lowest (0.12) at +1.30 eV."]}, "run_times": {"this_property": ["Our DFT code, r²SCAN single point with density of states (4 atoms, 10×10×10 k-mesh, 19×19×19 k-mesh for the density of states): 17 s on 4 vCPUs (AMD EPYC)."]}}